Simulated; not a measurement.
{"property": "core-level binding energies and their shifts (XPS)", "surface": "Mo(110), with half a layer of O in threefold hollows (2×1)", "species": "Hacac (acetylacetone (enol)), after a reaction on the surface. It is split into C5H7O2 (bonded to the surface's Mo) and H (bonded to the surface's Mo). Within the adsorbate 1 O–H bond opened.", "structure_from": "r²SCAN+rVV10 in our DFT code relaxed it, after a search with a learned potential. That search was for the whole adsorbate and met this product on the way, so other products may lie lower, and the barrier to it wasn't calculated. In that functional it lies at -2.79 eV from the clean slab and the free adsorbate.", "series": ["Core levels of the products of the adsorption of the β-diketones on Mo(110), with half a layer of O in threefold hollows (2×1), changing the end groups", "Core levels of the products of the adsorption of Hacac on metals with adsorbed O, changing the metal, with its usual cover of O", "Core levels of the products of the adsorption of Hacac on the metals, nitrides and oxides that meet in selective deposition, changing the surface"], "slab": "The slab was cut from the bulk crystal, with 4 atomic layers. The lowest 2 are held at the bulk's places. Here its cell has 64 Mo, 10 O, 5 C and 8 H in all, on 1.12 nm², which makes 0.89 of the added species per nm². The pattern of O is borrowed from W(110).", "definition": "A binding energy is the energy that takes one electron out of that atom's core shell, with the other electrons relaxed and the nuclei held, as in the main line of an X-ray photoelectron spectrum (XPS). It counts from the Fermi level. For a shift from a gas, the clean face's work function is added. A shift is this line less the other, so that a positive one is a higher binding energy. Its initial-state part is the change in the depth of the shell's Kohn–Sham level without a hole, and its final-state part is the rest, which is negative where the hole is better screened. Satellites, multiplets and vibrations are left out.", "method": "Plane-wave PAW DFT in VASP 6.6.1, in r²SCAN, RPBE and PBEsol, all on that one structure, with a cutoff of 450 eV, real-space projectors, Gaussian smearing of 0.15 eV, a Γ-centred 3×3 mesh, and the Coulomb kernel cut off across the vacuum. The PAW files are Mo_sv, O, C and H. Each energy is the difference of two self-consistent total energies, with and without the hole (ΔSCF). The hole is spherical and has no spin, and the rest of the core is frozen. The runs have no spin. The electron goes to the Fermi level. Our own classical correction, for a charge and its mirror image with the calculated dipole, takes out the repulsion of the hole's periodic images. Charges are Bader's, from critic2, and count the hole's own. They're only a rough guide to a shift, since a hole makes its atom's basin swell, and the border between two atoms of one element moves easily. So a species' gain of Bader electrons overstates what the hole draws from the slab, most of all where its atom is bonded to the surface. A bond here is a distance within about 0.4 Å of the sum of two covalent radii.", "scale": "The calculation gives only differences, so each functional is made to match one measured line of each element, which no shift depends on: O 1s at 539.9 eV in H2O gas (as given by Ozaki et al., 2016); C 1s at 290.84 eV in CH4 gas (as given by Wang and Chong, 2025); Mo 3d5/2 at 227.9 eV from the Fermi level in molybdenum (as given by the X-Ray Data Booklet).", "known_errors": "Our lab check was on faces of metals, clean and with atoms or small molecules. r²SCAN missed 19 measured shifts of the substrate's own top atoms by 0.07 eV on average, or 20% of their mean size (RPBE by 0.06 eV and PBEsol by 0.06 eV), and by 0.1 at most, and had the right sign in 15 of the 15 of 0.2 eV or more. It missed 34 binding energies by 0.20 eV on average, or 0.05% (RPBE by 0.26 eV and PBEsol by 0.27 eV), and by 0.7 at most. In a change of those from one species or surface to another it missed by 0.29 eV, or 23% of the changes' mean size. That met our own marks. It had no case like this one, with such a species on this sort of substrate, so these values' errors may be larger. On the molecules by which we chose the PAW files, r²SCAN's shifts differed on average from those of all-electron PySCF, whose whole core relaxes, by 0.03 eV for O (2%; 8 molecules; 0.05 eV in the final-state part alone), 0.05 eV for C (1%; 10 molecules; 0.03 eV in the final-state part alone) and 0.17 eV for Mo (3%; 4 molecules; 0.04 eV in the final-state part alone). In tests on Al, Cu or Ru, a line moved by 0.02 eV on average and 0.07 at most with the holes twice as far apart, at the same coverage (6 holes, in PBEsol); by 0.01 eV on average and 0.02 at most with a finer k-mesh (6 holes, in PBEsol); by 0.04 eV on average and 0.14 at most with a cutoff of 600 eV and exact projectors (6 holes, in r²SCAN). At the top of a tall species the holes' distance moved one by 0.11 eV. No thicker slab of a metal was tested. No shift of a surface species from a free molecule was checked against measurements, and such a one also has the error of the face's vacuum level. The lines are for this coverage, and include the field of the species in the other cells. In three PBEsol tests outside metals, a quarter of the coverage moved a line by 0.14 to 0.37 eV, or 14 to 27% of the species' change to the vacuum level. A line also depends on its structure: bonds 0.02 Å shorter moved one molecule's Hf 4f by 0.22 eV.", "not_calculated": "The lines of 2 further sorts of atom in or beside the species.", "substrate": {"about": "Its own lines are of a hole in a supercell of 64 atoms of the bulk crystal, at the slab's calculated lattice. The scales' crystals have lattices of their own, so even a pure metal's line can differ a little from the one that sets its scale.", "binding_energy_eV": {"Mo 3d5/2": {"r²SCAN": 227.9, "RPBE": 227.9, "PBEsol": 227.9}}, "clean_face's_work_function_eV": {"r²SCAN": 5.09, "RPBE": 4.9, "PBEsol": 5.16}, "work_function_with_the_species_in_r²SCAN_eV": 3.8}, "lines": [{"line": "O 1s", "atom": "O1", "which_is": "O in C5H7O2, bonded to C, and to 3 Mo of the surface", "atoms_like_it_with_itself": 2, "bond_lengths_ang": {"C": [1.31], "surface Mo": [2.17, 2.17, 2.57]}, "height_over_the_clean_face's_outermost_heavy_atom_ang": 0.5, "binding_energy_eV": {"r²SCAN": 532.33, "RPBE": 532.24, "PBEsol": 532.46}, "shifts": [{"from": "free Hacac's O bonded to C", "eV": {"r²SCAN": 0.21, "RPBE": 0.02, "PBEsol": 0.29}, "initial-state_part_in_r²SCAN_eV": 3.23, "final-state_part_in_r²SCAN_eV": -3.02}], "in_r²SCAN": {"bader_charge_without_and_with_the_hole_e": [-1.23, -0.78], "species'_gain_of_bader_electrons_with_the_hole": 0.74, "correction_for_the_hole's_images_already_included_eV": 0.0}}, {"line": "C 1s", "atom": "C2", "which_is": "C in C5H7O2, bonded to O and 2 C", "atoms_like_it_with_itself": 2, "bond_lengths_ang": {"O": [1.31], "C": [1.39, 1.48]}, "height_over_the_clean_face's_outermost_heavy_atom_ang": 1.8, "binding_energy_eV": {"r²SCAN": 285.41, "RPBE": 285.27, "PBEsol": 285.46}, "shifts": [{"from": "free Hacac's C bonded to O and 2 C (the mean of 2 such atoms, at 292.87 eV in r²SCAN)", "eV": {"r²SCAN": -2.36, "RPBE": -2.46, "PBEsol": -2.23}, "initial-state_part_in_r²SCAN_eV": 1.79, "final-state_part_in_r²SCAN_eV": -4.15}], "in_r²SCAN": {"bader_charge_without_and_with_the_hole_e": [0.63, -0.53], "species'_gain_of_bader_electrons_with_the_hole": 1.13, "correction_for_the_hole's_images_already_included_eV": 0.0}}, {"line": "C 1s", "atom": "C3", "which_is": "C in C5H7O2, bonded to H and 2 C", "atoms_like_it_with_itself": 1, "bond_lengths_ang": {"H": [1.08], "C": [1.39, 1.39]}, "height_over_the_clean_face's_outermost_heavy_atom_ang": 2.4, "binding_energy_eV": {"r²SCAN": 284.26, "RPBE": 284.17, "PBEsol": 284.27}, "shifts": [{"from": "free Hacac's C bonded to H and 2 C", "eV": {"r²SCAN": -0.79, "RPBE": -0.98, "PBEsol": -0.81}, "initial-state_part_in_r²SCAN_eV": 1.87, "final-state_part_in_r²SCAN_eV": -2.66}], "in_r²SCAN": {"bader_charge_without_and_with_the_hole_e": [0.0, -1.27], "species'_gain_of_bader_electrons_with_the_hole": 0.85, "correction_for_the_hole's_images_already_included_eV": -0.02}}, {"line": "C 1s", "atom": "C4", "which_is": "C in C5H7O2, bonded to 3 H and C", "atoms_like_it_with_itself": 2, "bond_lengths_ang": {"H": [1.09, 1.09, 1.1], "C": [1.48]}, "height_over_the_clean_face's_outermost_heavy_atom_ang": 2.5, "binding_energy_eV": {"r²SCAN": 285.22, "RPBE": 285.2, "PBEsol": 285.17}, "shifts": [{"from": "free Hacac's C bonded to 3 H and C (the mean of 2 such atoms, at 291.05 eV in r²SCAN, which lie from 290.88 to 291.21)", "eV": {"r²SCAN": -0.73, "RPBE": -0.86, "PBEsol": -0.72}, "initial-state_part_in_r²SCAN_eV": 1.38, "final-state_part_in_r²SCAN_eV": -2.11}], "in_r²SCAN": {"bader_charge_without_and_with_the_hole_e": [-0.03, -1.14], "species'_gain_of_bader_electrons_with_the_hole": 0.69, "correction_for_the_hole's_images_already_included_eV": -0.06}}, {"line": "Mo 3d5/2", "atom": "Mo5", "which_is": "surface Mo bonded to H, O and 10 Mo, and to O of the species", "atoms_like_it_with_itself": 1, "bond_lengths_ang": {"H": [2.07], "O": [2.08], "Mo": "2.69 to 3.20", "species O": [2.17]}, "height_over_the_clean_face's_outermost_heavy_atom_ang": -1.1, "binding_energy_eV": {"r²SCAN": 228.26, "RPBE": 228.22, "PBEsol": 228.22}, "shifts": [{"from": "the substrate's own line", "eV": {"r²SCAN": 0.37, "RPBE": 0.32, "PBEsol": 0.32}, "initial-state_part_in_r²SCAN_eV": 0.52, "final-state_part_in_r²SCAN_eV": -0.15}], "in_r²SCAN": {"bader_charge_without_and_with_the_hole_e": [0.67, 0.21], "correction_for_the_hole's_images_already_included_eV": 0.0}}, {"line": "Mo 3d5/2", "atom": "Mo6", "which_is": "surface Mo bonded to H, O and 10 Mo", "atoms_like_it_with_itself": 1, "bond_lengths_ang": {"H": [1.87], "O": [2.04], "Mo": "2.65 to 3.18"}, "height_over_the_clean_face's_outermost_heavy_atom_ang": -1.1, "binding_energy_eV": {"r²SCAN": 228.13, "RPBE": 228.08, "PBEsol": 228.07}, "shifts": [{"from": "the substrate's own line", "eV": {"r²SCAN": 0.23, "RPBE": 0.19, "PBEsol": 0.18}, "initial-state_part_in_r²SCAN_eV": 0.29, "final-state_part_in_r²SCAN_eV": -0.06}], "in_r²SCAN": {"bader_charge_without_and_with_the_hole_e": [0.52, 0.07], "correction_for_the_hole's_images_already_included_eV": 0.0}}, {"line": "Mo 3d5/2", "atom": "Mo7", "which_is": "surface Mo bonded to O and 10 Mo, and to 2 O of the species", "atoms_like_it_with_itself": 1, "bond_lengths_ang": {"O": [2.11], "Mo": "2.65 to 3.21", "species O": [2.15, 2.17]}, "height_over_the_clean_face's_outermost_heavy_atom_ang": -1.1, "binding_energy_eV": {"r²SCAN": 228.41, "RPBE": 228.37, "PBEsol": 228.38}, "shifts": [{"from": "the substrate's own line", "eV": {"r²SCAN": 0.51, "RPBE": 0.47, "PBEsol": 0.48}, "initial-state_part_in_r²SCAN_eV": 0.64, "final-state_part_in_r²SCAN_eV": -0.13}], "in_r²SCAN": {"bader_charge_without_and_with_the_hole_e": [0.74, 0.28], "correction_for_the_hole's_images_already_included_eV": 0.0}}, {"line": "Mo 3d5/2", "atom": "Mo8", "which_is": "surface Mo bonded to O and 10 Mo, and to O of the species", "atoms_like_it_with_itself": 1, "bond_lengths_ang": {"O": [2.07], "Mo": "2.60 to 3.22", "species O": [2.24]}, "height_over_the_clean_face's_outermost_heavy_atom_ang": -1.1, "binding_energy_eV": {"r²SCAN": 228.15, "RPBE": 228.1, "PBEsol": 228.11}, "shifts": [{"from": "the substrate's own line", "eV": {"r²SCAN": 0.25, "RPBE": 0.21, "PBEsol": 0.21}, "initial-state_part_in_r²SCAN_eV": 0.39, "final-state_part_in_r²SCAN_eV": -0.14}], "in_r²SCAN": {"bader_charge_without_and_with_the_hole_e": [0.51, 0.06], "correction_for_the_hole's_images_already_included_eV": 0.0}}], "agreement_of_the_functionals": {"shifts_whose_sign_they_agree_on": 7, "shifts_whose_sign_they_disagree_on": 0, "other_shifts_within_0.1_eV_of_zero_in_one_or_more": 1, "their_mean_span": "0.13 eV, or 19% of the shifts' mean size"}, "clean_face's_top_atoms'_binding_energies_in_r²SCAN_eV": ["O bonded to 3 Mo, 0.0 Å deep: 530.12", "Mo bonded to 2 O and 10 Mo, 1.1 Å deep: 228.29", "Mo bonded to O and 10 Mo, 1.2 Å deep: 228.05", "Mo bonded to 14 Mo, 3.4 Å deep: 228.01"], "structure": {"about": "In Å, with z along the outward normal. The atoms with lines are numbered, and the rest of the species and the slab's nearest atoms follow.", "cell_ang": [[10.891, 0.0, 0.0], [-3.63, 10.268, 0.0], [0.0, 0.0, 22.0]], "atoms": ["O1 0.00 0.00 0.00", "C2 -0.95 2.42 1.27", "C3 -0.56 1.25 1.91", "C4 0.25 -1.14 2.05", "Mo5 1.05 -1.03 -1.59", "Mo6 -1.67 6.64 -1.62", "Mo7 0.11 1.50 -1.57", "Mo8 -0.83 4.11 -1.62", "C -1.42 3.62 2.01", "O -0.96 2.54 -0.03", "C -0.10 0.09 1.30", "H -2.42 3.89 1.64", "H -0.75 4.46 1.77", "H -1.45 3.46 3.08", "H -0.63 1.24 2.99", "H 1.27 -1.44 1.79", "H 0.16 -1.00 3.12", "H -0.41 -1.95 1.73", "H -2.88 7.51 -0.49", "O -0.22 7.48 -0.46", "O 0.67 4.94 -0.46", "O 2.58 -0.21 -0.43", "O 1.65 2.37 -0.43", "Mo -2.54 1.46 -1.64", "Mo -1.63 -1.12 -1.64", "Mo -3.43 4.03 -1.63", "Mo -4.32 6.58 -1.60", "Mo -0.68 7.89 -3.79", "Mo 2.03 0.20 -3.78", "Mo -1.58 2.76 -3.85", "Mo -2.50 5.33 -3.86", "Mo 0.23 5.34 -3.81", "Mo -0.68 0.20 -3.85", "Mo 0.23 -2.37 -3.84", "Mo 1.13 2.77 -3.79", "Mo 1.16 6.55 -1.61", "Mo 3.90 -1.15 -1.61", "O -5.71 7.52 -0.46", "Mo 2.97 1.42 -1.61", "Mo 2.05 3.98 -1.61", "O -3.92 2.40 -0.48", "O -3.00 -0.18 -0.47"]}, "run_times": ["the ground state of a slab in VASP, in PBEsol and then RPBE and then r²SCAN (87 atoms): 5,723 s on 16 vCPUs (AMD EPYC).", "a core hole of a slab in VASP, in PBEsol and then RPBE and then r²SCAN, 8 runs (87 atoms): 2,281 to 5,083 s each on 16 vCPUs (AMD EPYC, Intel Xeon)."]}